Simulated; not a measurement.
{"formula": "Ba2Pt4Zn3Ge", "space_group": "P-4m2", "property": "electric field gradients and quadrupole couplings", "method": {"name": "r²SCAN", "program": "dft", "known_error": "These runs use's own PAW data, which differ from the ground state's."}, "notes": ["The gradients are for atoms at rest. Vzz is the tensor's principal value of largest size. A coupling is the size of eQVzz/h, for the isotope's tabulated quadrupole moment Q (Stone, IAEA, INDC(NDS)-0833, 2021). A site's number counts its element's sites in the structure's order.", "Spin–orbit coupling is left out, which can move the gradients at and beside Pt. In our tests it moved some heavy elements' by next to nothing, and Bi's in Bi₂Se₃ by over half."], "caution": "Some of these results are doubtful; see the notes after them.", "values": {"sites": {"Ba": {"Vzz_1e21_V_per_m2": 3.05, "asymmetry": 0.24, "isotope": "137Ba", "quadrupole_coupling_size_MHz": 17.4, "highest_NQR_line_MHz": 8.79}, "Pt1": {"Vzz_1e21_V_per_m2": 21.1, "asymmetry": 0.0, "Vzz_axis": "along c"}, "Pt2": {"Vzz_1e21_V_per_m2": 22.4, "asymmetry": 0.0, "Vzz_axis": "along c"}, "Pt3": {"Vzz_1e21_V_per_m2": 13.7, "asymmetry": 0.21, "Vzz_axis": "at right angles to c"}, "Zn1": {"Vzz_1e21_V_per_m2": 3.14, "asymmetry": 0.0, "isotope": "67Zn", "quadrupole_coupling_size_MHz": 9.26, "highest_NQR_line_MHz": 2.78}, "Zn2": {"Vzz_1e21_V_per_m2": -3.74, "asymmetry": 0.07, "isotope": "67Zn", "quadrupole_coupling_size_MHz": 11.0, "highest_NQR_line_MHz": 3.31}, "Ge": {"Vzz_1e21_V_per_m2": -3.08, "asymmetry": 0.0, "isotope": "73Ge", "quadrupole_coupling_size_MHz": 14.6, "highest_NQR_line_MHz": 2.43}}}, "structure": {"cell": {"a": 4.495, "c": 10.269}, "sites": [["Ba", "2g", 0, 0.5, 0.2429], ["Pt", "1a", 0, 0, 0], ["Pt", "1b", 0.5, 0.5, 0], ["Pt", "2g", 0, 0.5, 0.6164], ["Zn", "1c", 0.5, 0.5, 0.5], ["Zn", "2g", 0, 0.5, 0.874], ["Ge", "1d", 0, 0, 0.5]], "relaxed_in": "r²SCAN", "starting_structure": "a calculated one from the Alexandria database"}, "ground_state": {"method": "r²SCAN", "program": "dft", "energy_above_hull_meV_per_atom": 94, "magnetic_order": "none"}, "notes_on_the_results": {"notes": ["By Löwdin's projections in the DFT code, Pt1's d orbitals hold 9.29 electrons, and dxy + dx²−y² − (dxz + dyz)/2 − dz² is −0.07, with z along the axis of Vzz; Pt2's d orbitals hold 9.28 electrons, and dxy + dx²−y² − (dxz + dyz)/2 − dz² is −0.07, with z along the axis of Vzz; Pt3's d orbitals hold 9.17 electrons, and dxy + dx²−y² − (dxz + dyz)/2 − dz² is −0.07, with z along the axis of Vzz. These counts move charge from anions to cations, so they compare only between sites with like neighbours, and to about 0.03 electron. A positive imbalance makes Vzz more positive, but uneven p orbitals, which aren't counted, often outweigh it.", "The gradient at Pt1, Pt2 and Pt3 is what is left of large parts that cancel.", "At Ba, Zn1, Zn2 and Ge, a coarser mesh of k-points may change the gradient by up to a quarter, or by 0.04 × 10²¹ V/m² where it is small.", "We haven't compared a gradient at Pt1, Pt2 and Pt3 with measurement, so the known error doesn't cover it."]}, "run_times": {"this_property": ["r²SCAN single point with electric field gradients (10 atoms, 1,960 k-points): 73 s on 4 vCPUs (Intel Xeon).", "r²SCAN single point with electric field gradients on a coarser k-mesh as a check (10 atoms, 968 k-points): 41 s on 4 vCPUs (Intel Xeon).", "r²SCAN single point (10 atoms, 432 k-points): 60 s on 4 vCPUs (Intel Xeon).", "Together these used 12 vCPU-minutes."]}}